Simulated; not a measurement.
{"material": "amorphous Ta₆₄Nb₂₇Si₉ oxide", "family": "optical oxide films and glasses", "design": {"base": "Ta", "second": "Nb", "second_percent": 27, "third": "Si", "third_percent": 9, "fourth": null, "fourth_percent": 0}, "nominal_atomic_percent": {"Nb": 7.81, "O": 71.06, "Si": 2.6, "Ta": 18.52}, "method": "The learned potential PET-MAD-S 1.6 cooled 6 melts of about 99 atoms (starting temperature 4200 to 4400 K) at 93 to 97 K/ps, with its pressure corrected to DFT's, to 45% of their starting temperature, and then to 300 K in a few ps. r²SCAN+rVV10 then relaxed each glass's atoms and volume at 0 K. Springs kept the hot anions from pairing. So fast a quench leaves more disorder than a real glass has, and the composition may really crystallise or unmix. VASP then calculated the cells in r²SCAN+rVV10 at one k-point, without spin. A learned potential proposes how the ions follow a strain or a field, and directions in which it slides are pinned. That can leave one cell's modulus a fifth too high. The moduli are Voigt's averages, an upper bound. Neighbours are counted within 1.32 times the cation's usual distance to its three nearest anions, and their means are over the cations. The mean bond length averages each kind of bond's median. The formation energy is from the elements' crystals and molecules, with no correction. The electrons' responses are plain r²SCAN's. The spectrum is of independent electrons on a finer mesh, with the empty bands raised by HSE06's shift. Tauc's line is fitted where α is 30,000 to 200,000 per cm, and no gap is given where it ends well below the cells' lowest transitions. The index is at 633 nm, from ε∞ in a finite field, with that spectrum's dispersion.", "check_against_measurements": {"summary": "Against measurements on dense films and bulk glasses of oxides and oxynitrides, this method's mean error, and its root-mean-square error in a change, were: density 1% low and 5% (45 cases); Young's modulus 18% low and 21% (29 cases); index 1% high and 3% (34 cases); dielectric constant κ 3% low and 37% (76 cases); Tauc gap 13% low and 23% (31 cases, and 1 with no value). Over amorphous materials of all sorts, they were 1% high and 2% for 50 bond lengths, and 1% high and 13% for 53 coordination numbers. No formation energy or thermal conductivity was compared.", "properties": {"density": {"bar": "met", "least_change_taken_as_resolved": "12%"}, "Young's modulus": {"bar": "missed, with an error in a change of 21% (23% among films), against a bar of 11% and 64% for predicting no change", "least_change_taken_as_resolved": "26%"}, "refractive index": {"bar": "missed, with an error in a change of 4.1% among films, against a bar of 3.5% and 19% for predicting no change", "least_change_taken_as_resolved": "7%"}, "dielectric constant κ": {"bar": "missed, with an error in a change of 37% (45% among films), against a bar of 15% and 90% for predicting no change", "least_change_taken_as_resolved": "57%"}, "Tauc gap": {"bar": "missed, with an error in a change of 23%, against a bar of 9% and 39% for predicting no change", "least_change_taken_as_resolved": "26%"}, "mean bond length": {"bar": "missed, with an error in a change of 2.7% among films, against a bar of 2% and 22% for predicting no change", "least_change_taken_as_resolved": "4%"}, "mean coordination number": {"bar": "missed, with an error in a change of 13% (15% among films), against a bar of 10% and 69% for predicting no change", "least_change_taken_as_resolved": "17%"}}}, "density_g_per_cm3": {"mean": 6.265, "standard_error": 0.036, "cells": 6}, "youngs_modulus_gpa": {"mean": 86.64, "standard_error": 4.328, "cells": 6}, "refractive_index": {"mean": 2.094, "standard_error": 0.012, "cells": 4}, "static_dielectric_constant": {"mean": 20.09, "standard_error": 1.616, "cells": 4}, "tauc_gap_ev": {"mean": 4.389, "standard_error": 0.051, "cells": 4}, "mean_coordination": {"mean": 5.465, "standard_error": 0.041, "cells": 6}, "mean_bond_length_angstrom": {"mean": 1.929, "standard_error": 0.005, "cells": 6}, "formation_energy_ev_per_atom": {"mean": -2.963, "standard_error": 0.002, "cells": 6}, "neighbours": {"Nb": {"O": {"number": 5.391, "median_distance_angstrom": 1.939}}, "O": {"Nb": {"number": 0.588, "median_distance_angstrom": 1.939}, "Si": {"number": 0.152, "median_distance_angstrom": 1.627}, "Ta": {"number": 1.488, "median_distance_angstrom": 1.955}}, "Si": {"O": {"number": 4.0, "median_distance_angstrom": 1.627}}, "Ta": {"O": {"number": 5.709, "median_distance_angstrom": 1.955}}}, "spectrum": {"note": "Near and below the gap it includes the defect states that so fast a quench leaves.", "photon_energy_ev": [3.4, 3.9, 4.4, 4.9, 5.4, 5.9, 6.4, 6.9, 7.4], "epsilon_2": [0.0, 0.0, 0.048, 0.702, 2.45, 4.436, 5.291, 5.431, 5.034]}, "notes_on_the_results": {"remarks": ["HSE06's highest filled and lowest empty levels at Γ, which may be a defect's, lie 4.19, 4.37, 4.39, 4.45 eV apart in the cells. It puts the six levels on each side of the gap 1.07 eV further apart, on average, than r²SCAN does.", "Tauc's line is fitted to the cells' mean r²SCAN spectrum of independent electrons, raised by that much, where α is 30,000 to 200,000 cm⁻¹. α first reaches 10,000 cm⁻¹ at 4.55 eV and 100,000 cm⁻¹ at 5.05 eV.", "The cells' own indices are 2.075, 2.127, 2.091, 2.083, and those cells' mean density is 6.251 g/cm³."]}, "run_times": ["melt and quench on the learned potential PET-MAD-S 1.6, 6 runs (97 to 100 atoms): 4,033 to 11,527 s each on 4 vCPUs (AMD EPYC, Intel Xeon).", "r²SCAN+rVV10 relaxation in VASP, 6 runs (97 to 100 atoms): 725 to 2,838 s each on 16 vCPUs (AMD EPYC, Intel Xeon).", "r²SCAN response to a field in VASP, 4 runs (97 to 100 atoms): 1,332 to 3,751 s each on 16 vCPUs (AMD EPYC, Intel Xeon).", "r²SCAN+rVV10 force constants in VASP, 4 runs (97 to 100 atoms): 517 to 873 s each on 16 vCPUs (AMD EPYC, Intel Xeon).", "r²SCAN+rVV10 elastic constants in VASP, 6 runs (97 to 100 atoms): 805 to 1,284 s each on 16 vCPUs (AMD EPYC, Intel Xeon).", "HSE06 levels in VASP, 4 runs (97 to 100 atoms): 195 to 407 s each on 16 vCPUs (AMD EPYC, Intel Xeon).", "r²SCAN optical spectrum in VASP, 4 runs (97 to 100 atoms): 756 to 1,212 s each on 16 vCPUs (AMD EPYC, Intel Xeon).", "r²SCAN response to a field in VASP (again, by damped steps, as the Born charges had missed their sum rule) (97 atoms): 3,098 s on 16 vCPUs (Intel Xeon)."]}